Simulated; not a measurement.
{"conductor": "NiAl (CsCl type)", "boundary": "Σ77 (645)[11-2] symmetric tilt boundary", "disorientation_deg": 55.1, "series": ["The resistance of grain boundaries in NiAl (CsCl type): symmetric tilt about [11-2]", "The resistance of the Σ77 (645)[11-2] symmetric tilt boundary in cubic conductors"], "method": "Landauer transmission at zero bias between two semi-infinite perfect crystals, from plane-wave PAW DFT in our DFT code, in r²SCAN, PBEsol and LAK (the meta-GGA of Lebeda, Aschebrock and Kümmel), all on one structure. The junction's potential comes from a slab of 330 atoms, with about 15 Å or more of each crystal, k-points that span 57 Å or more, Fermi–Dirac occupations at 300 K and no search for lower electronic states. Each crystal's potential comes from a bulk run of its own. The plane waves fade out smoothly around 480 eV in r²SCAN, 360 eV in PBEsol and 570 eV in LAK. The conductance per area, G, is averaged over the electrons' energies at 300 K, with the atoms at rest, and is summed over 347 inequivalent k-points in r²SCAN, which the program refined. With G₁ and G₂ the perfect crystals' ballistic conductances, the specific resistance is 1/G − (1/G₁ + 1/G₂)/2, a formula that takes the arriving electrons' directions to be randomised. 1 fΩ m² is 10⁻¹⁵ Ω m². In r²SCAN, PBEsol and LAK we left out the program's second self-consistent run, at 300 K and on refined k-points.", "structure_found_by": "The clean boundary is flat, ordered and at 0 K. 6,541 trials on interatomic potentials, ranked by the learned potential PET-MAD, proposed its forms, at the crystal's own composition. r²SCAN relaxed the best in a periodic bicrystal, whose boundaries are about 12 Å apart, and this is the lowest that ended soundly, or the simplest that ties with it. It was then set between two perfect crystals at r²SCAN's lattice, which were held at the offset of that bicrystal's grains, and r²SCAN relaxed the 24 Å between them again, in a slab with about 7 Å or more of each.", "tests": "On 15 ordered grain boundaries in 11 conductors, 25 Å of each crystal in the slab changed the resistance by at most 0.5%. Relaxing a region about 10 Å thicker around each of those boundaries changed its resistance by at most 2%. As a second code, SIESTA with TBtrans repeated 200 of our smaller ordered boundaries in PBEsol, on the same structures and by the same formula. Of those, 95 had a guest, and 183 were drawn at random. It gave no result on 2 more. Our DFT code's whole resistance differed from SIESTA's by a median 1.3%, and by at most 20%.", "lab_check": "We found no usable measurement of the resistance of a boundary or fault in such a compound. On elemental metals' clean boundaries this method missed its lab check, as in earlier studies, since real polycrystals resisted up to several times as much.", "doubts": ["Some of these results are doubtful; see the notes after them."], "results": {"r²SCAN": {"specific_resistance_fOhm_m2": 0.648, "conductance_per_fOhm_m2": 0.6325, "perfect_crystal's_ballistic_conductance_per_fOhm_m2": 1.07, "percent_of_channels_reflected": 41.0, "program's_estimate_of_the_k_sum's_error_in_the_conductance_percent": 0.6}, "PBEsol": {"specific_resistance_fOhm_m2": 0.626, "conductance_per_fOhm_m2": 0.6428, "perfect_crystal's_ballistic_conductance_per_fOhm_m2": 1.08, "percent_of_channels_reflected": 40.2, "program's_estimate_of_the_k_sum's_error_in_the_conductance_percent": 0.6}, "LAK": {"specific_resistance_fOhm_m2": 0.683, "conductance_per_fOhm_m2": 0.6188, "perfect_crystal's_ballistic_conductance_per_fOhm_m2": 1.07, "percent_of_channels_reflected": 42.2, "program's_estimate_of_the_k_sum's_error_in_the_conductance_percent": 0.6}}, "range_across_methods_as_percent_of_their_mean": 8.7, "resistivity_that_one_such_boundary_across_a_line_every_10_nm_would_add_uOhm_cm": {"r²SCAN": 6.48, "PBEsol": 6.26, "LAK": 6.83}, "copper_calculated_likewise": {"boundary": "Σ5 (210)[001] symmetric tilt boundary", "specific_resistance_fOhm_m2": {"r²SCAN": 0.142, "PBEsol": 0.14, "LAK": 0.146}, "this_boundary's_over_that": {"r²SCAN": 4.6, "PBEsol": 4.5, "LAK": 4.7}}, "the_boundary": {"about": "In r²SCAN, for the clean boundary in the periodic bicrystal. A bond joins unlike atoms within 3.1 Å. An atom is disturbed if its neighbours lie, as a root mean square, over a tenth of the shortest bond from their places in either grain. The grains are distorted even in their middles, so the bicrystal's two boundaries interact. ", "lattice_constants_A": [2.864, 2.864, 2.864], "energy_J_m2": 1.126, "excess_volume_A3_per_A2": 0.34, "repeat's_area_A2": 72.0, "the_boundary's_plane_is": "no mirror or glide plane", "disturbed_atoms_per_nm2": 50.0, "net_bonds_missing_per_nm2": 16.7, "shortest_distances_A": {"bicrystal": {"Al–Al": 2.69, "Al–Ni": 2.27, "Ni–Ni": 2.34}, "bulk": {"Al–Al": 2.86, "Al–Ni": 2.48, "Ni–Ni": 2.86}}}, "its_electrons": {"method": "r²SCAN", "percent_reflected_at_0.15_eV_below_the_Fermi_level_at_it_and_0.15_eV_above": [42, 41, 40], "least_and_most_Bader_charge_e": {"between_the_crystals": {"Al": [1.63, 1.98], "Ni": [-2.33, -1.13]}, "in_the_lower_crystal": {"Al": 1.93, "Ni": -1.94}}}, "structure": {"repeat_in_the_plane_A": [[7.0148, 0.0, 0.0], [1.1691, 10.259, 0.0]], "lower_crystal": {"fills_the_heights_below_A": -0.043, "vectors_A": [[-7.0148, 0.0, 0.0], [-1.1691, -10.259, 0.0], [-3.5074, -1.9985, 0.3264]], "atoms_A": [["Ni", 6.42, 3.116, 6.076], ["Al", 6.42, 3.516, 8.524]]}, "atoms_between_A": [["Al", 0.576, 4.184, 0.04], ["Ni", 2.912, 8.308, 0.21], ["Al", 4.081, 2.185, 0.358], ["Ni", 6.422, 6.315, 0.536], ["Al", 0.573, 0.182, 0.69], ["Ni", 2.912, 4.311, 0.859], ["Al", 5.253, 8.443, 1.018], ["Ni", 6.419, 2.313, 1.176], ["Al", 1.749, 6.447, 1.352], ["Ni", 2.911, 0.314, 1.493], ["Al", 5.256, 4.452, 1.666], ["Ni", 7.589, 8.577, 1.841], ["Al", 1.741, 2.449, 1.995], ["Ni", 4.092, 6.581, 2.165], ["Al", 5.25, 0.45, 2.315], ["Ni", 0.582, 4.585, 2.493], ["Al", 2.917, 8.709, 2.651], ["Ni", 4.085, 2.589, 2.792], ["Al", 6.432, 6.718, 2.99], ["Ni", 0.563, 0.58, 3.135], ["Al", 2.915, 4.719, 3.311], ["Ni", 5.264, 8.85, 3.463], ["Al", 6.421, 2.718, 3.617], ["Ni", 1.761, 6.853, 3.808], ["Al", 2.91, 0.716, 3.924], ["Ni", 5.262, 4.861, 4.101], ["Al", 7.596, 8.974, 4.306], ["Ni", 1.73, 2.84, 4.442], ["Al", 4.094, 6.984, 4.63], ["Ni", 5.255, 0.846, 4.748], ["Al", 0.585, 4.989, 4.955], ["Ni", 2.925, 9.115, 5.083], ["Al", 4.085, 2.99, 5.216], ["Ni", 6.427, 7.118, 5.452], ["Al", 0.562, 0.971, 5.6], ["Ni", 2.922, 5.11, 5.771], ["Al", 5.259, 9.242, 5.921], ["Ni", 6.422, 3.097, 6.051], ["Al", 1.766, 7.249, 6.258], ["Ni", 2.92, 1.131, 6.323], ["Al", 5.273, 5.253, 6.543], ["Ni", 7.563, 9.367, 6.801], ["Al", 1.713, 3.247, 6.883], ["Al", 5.243, 1.244, 7.196], ["Ni", 4.129, 7.375, 7.131], ["Ni", 7.605, 5.397, 7.455], ["Al", 2.926, 9.518, 7.484], ["Ni", 4.08, 3.397, 7.618], ["Al", 6.459, 7.518, 7.932], ["Ni", 0.505, 1.353, 8.103], ["Al", 2.904, 5.512, 8.239], ["Ni", 5.258, 9.659, 8.385], ["Al", 6.402, 3.504, 8.48], ["Al", 2.899, 1.525, 8.695], ["Ni", 1.87, 7.664, 8.695], ["Ni", 5.245, 5.629, 8.968], ["Al", 7.518, 9.716, 9.316], ["Ni", 1.642, 3.612, 9.338], ["Ni", 5.233, 1.665, 9.605], ["Al", 4.23, 7.808, 9.635], ["Ni", 2.94, 9.943, 9.796], ["Al", 7.575, 5.847, 9.878], ["Al", 4.062, 3.772, 9.988], ["Al", 0.439, 1.643, 10.761], ["Ni", 2.945, 5.949, 10.766], ["Ni", 6.391, 3.88, 10.894], ["Al", 5.208, 10.209, 10.966], ["Ni", 2.834, 1.988, 10.966], ["Al", 1.747, 8.096, 11.059], ["Ni", 6.33, 8.136, 11.411], ["Al", 5.312, 5.935, 11.488], ["Al", 1.682, 3.947, 11.817], ["Ni", 2.916, 10.243, 12.185], ["Ni", 5.289, 1.884, 12.192], ["Ni", 4.045, 4.051, 12.235], ["Ni", 7.637, 6.034, 12.259], ["Al", 4.062, 8.111, 12.462], ["Al", 7.565, 10.014, 12.659], ["Al", 3.01, 1.853, 13.245], ["Al", 6.346, 3.953, 13.354], ["Ni", 1.811, 7.992, 13.417], ["Ni", 5.306, 9.908, 13.539], ["Al", 2.928, 5.764, 13.583], ["Ni", 0.55, 1.736, 13.743], ["Al", 6.435, 7.658, 13.892], ["Al", 2.939, 9.855, 14.478], ["Ni", 4.121, 3.629, 14.537], ["Al", 5.31, 1.528, 14.68], ["Ni", 7.655, 5.686, 14.699], ["Ni", 4.107, 7.684, 14.893], ["Al", 1.738, 3.543, 15.013], ["Ni", 7.571, 9.624, 15.162], ["Al", 5.271, 5.565, 15.369], ["Ni", 2.964, 1.44, 15.625], ["Al", 1.781, 7.544, 15.76], ["Ni", 6.451, 3.413, 15.819], ["Al", 5.283, 9.538, 16.008], ["Ni", 2.935, 5.4, 16.166], ["Al", 0.589, 1.281, 16.305], ["Ni", 6.42, 7.412, 16.474], ["Ni", 2.968, 9.433, 16.857], ["Al", 4.114, 3.266, 16.81], ["Al", 7.604, 5.272, 17.044], ["Ni", 5.308, 1.12, 17.149], ["Al", 4.103, 7.275, 17.345], ["Ni", 1.731, 3.13, 17.5], ["Al", 7.623, 9.264, 17.649], ["Ni", 5.253, 5.158, 17.851], ["Al", 2.951, 1.015, 18.027], ["Ni", 1.775, 7.135, 18.17], ["Al", 6.438, 3.008, 18.316], ["Ni", 5.296, 9.132, 18.468], ["Al", 2.926, 5.008, 18.652], ["Ni", 0.595, 0.873, 18.783], ["Al", 6.446, 7.011, 18.962], ["Ni", 4.108, 2.885, 19.197], ["Al", 2.945, 9.011, 19.299], ["Ni", 0.595, 4.874, 19.469], ["Al", 5.282, 0.745, 19.622], ["Ni", 4.11, 6.882, 19.805], ["Al", 1.76, 2.742, 19.956], ["Ni", 7.613, 8.873, 20.106], ["Al", 5.276, 4.75, 20.292], ["Ni", 2.943, 0.622, 20.456], ["Al", 1.768, 6.742, 20.607], ["Ni", 6.445, 2.617, 20.776], ["Al", 5.281, 8.744, 20.928], ["Ni", 2.939, 4.612, 21.108], ["Al", 0.597, 0.478, 21.249], ["Ni", 6.448, 6.611, 21.422], ["Al", 4.104, 2.476, 21.605], ["Ni", 2.943, 8.608, 21.743], ["Al", 0.595, 4.476, 21.914], ["Ni", 5.277, 0.344, 22.079], ["Al", 4.107, 6.478, 22.243], ["Ni", 1.754, 2.341, 22.405], ["Al", 7.616, 8.473, 22.561], ["Ni", 5.27, 4.346, 22.741], ["Al", 2.934, 0.212, 22.894], ["Ni", 1.767, 6.333, 23.047], ["Al", 6.44, 2.21, 23.22], ["Ni", 5.275, 8.338, 23.381], ["Al", 2.932, 4.208, 23.549], ["Ni", 0.592, 0.075, 23.702], ["Al", 6.444, 6.212, 23.871], ["Ni", 4.1, 2.077, 24.037]], "upper_crystal": {"fills_the_heights_above_A": 24.116, "vectors_A": [[7.0148, 0.0, 0.0], [1.1691, 10.259, 0.0], [3.5074, 1.9985, 0.3264]], "atoms_A": [["Ni", 1.764, 7.143, 18.16], ["Al", 1.764, 6.743, 20.608]]}}, "notes_on_the_results": {"doubts": ["Few or none of the search's random starts led straight to this form, so a lower one may well exist."]}, "run_times": ["r²SCAN relaxation between two leads, in our DFT code (232 atoms): 24 s on one H100.", "r²SCAN transmission in our DFT code (330 atoms): 346 s on one H100.", "PBEsol transmission in our DFT code (330 atoms): 309 s on one H100.", "LAK transmission in our DFT code (330 atoms): 578 s on one H100."]}